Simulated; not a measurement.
{"formula": "ScMo2Al", "space_group": "P4mm", "property": "relaxed structure and formation energy", "method": {"name": "r²SCAN", "program": "dft", "known_error": "On alloys and other crystals with few anions or none in our tests, it missed measured formation enthalpies by 0.05 eV per atom and volumes by 1.5% on average. Its competing phases and elements may have used any of our builds. Put on one zero, their energies agreed within 0.13 meV per atom in nine of ten, but about one magnetic run in fifty ended in another state."}, "notes": ["A learned potential took the relaxation's first steps, and DFT finished it. No distortion of lower symmetry was looked for, except any that an order of spins or orbitals brings, so the crystal may be unstable against one.", "The hull is built from a list of measured and predicted phases of these elements, in the same method. Most of those were relaxed by a learned potential and then loosely by DFT, which in a few left the potential's cell as it was.", "In our tests the cohesive energies of 22 transition metals missed by 0.4 eV per atom on average, and a compound carries its elements' errors in proportion.", "The states at the Fermi level are averaged over about 0.1 eV.", "A label such as Mo1 counts that element's sites, in the structure's order.", "The formation energy is relative to hcp Sc (ferromagnetic in r²SCAN, unlike the real metal; the moments lower that metal by about 40 meV per Sc atom), bcc Mo and fcc Al.", "Our list of phases has no other structure of this formula, so none was compared."], "values": {"formation_energy_eV_per_atom": -0.214, "energy_above_hull_meV_per_atom": 56, "cohesive_energy_eV_per_atom": 4.93, "band_gap_eV": 0.0, "states_at_fermi_level_per_eV_per_atom": 0.35, "unenhanced_sommerfeld_coefficient_mJ_per_K2_per_mol_of_atoms": 0.83, "density_g_per_cm3": 6.45, "volume_Å3_per_atom": 16.98, "magnetic_order": "none", "dimensions_of_bonding": 3, "is_polar": true, "nearest_neighbours_Å": {"Mo–Mo": 2.67, "Mo–Al": 2.74, "Sc–Mo": 2.86}, "neighbours": {"Sc": "6 Mo (4 at 2.86, 1 at 3.11 and 1 at 3.39 Å), 4 Al at 2.96 Å and 4 Sc at 3.23 Å", "Mo1": "8 Mo (4 at 2.67 and 4 at 3.23 Å), 4 Al at 2.74 Å and 2 Sc at 3.11 and 3.39 Å", "Mo2": "8 Mo (4 at 2.67 and 4 at 3.23 Å), 4 Sc at 2.86 Å and 1 Al at 2.89 Å", "Al": "5 Mo (4 at 2.74 and 1 at 2.89 Å), 4 Sc at 2.96 Å and 4 Al at 3.23 Å"}, "lowest_mixture_of_other_formulas": [{"formula": "Mo3Al", "space_group": "Pm-3n", "share_of_atoms": 0.667, "formation_energy_eV_per_atom": -0.257, "structure_is_from": "the Materials Project"}, {"formula": "Sc3Al", "space_group": "P6_3/mmc", "share_of_atoms": 0.333, "formation_energy_eV_per_atom": -0.295, "structure_is_from": "the Materials Project"}], "energy_above_that_mixture_meV_per_atom": 56}, "structure": {"cell": {"a": 3.233, "c": 6.499}, "sites": [["Sc", "1a", 0, 0, 0], ["Mo", "1a", 0, 0, 0.4788], ["Mo", "1b", 0.5, 0.5, 0.2654], ["Al", "1b", 0.5, 0.5, 0.7106]], "relaxed_in": "r²SCAN", "before_relaxation": {"source": "a calculated one from the Alexandria database", "space_group": "P4mm", "cell": {"a": 3.244, "c": 6.502}, "sites": [["Sc", "1a", 0, 0, 0], ["Mo", "1a", 0, 0, 0.48], ["Mo", "1b", 0.5, 0.5, 0.2645], ["Al", "1b", 0.5, 0.5, 0.7119]]}}, "notes_on_the_results": {"notes": ["No lower state came from starting with parallel or opposed spins."]}, "run_times": {"relaxation_and_ground_state": ["The learned potential PET-MAD, first guess at the structure, which DFT may not use (4 atoms): 12 s on 4 vCPUs (AMD EPYC).", "r²SCAN single point, 10 runs: from 4 s (4 atoms, 486 k-points, light settings) to 23 s (8 atoms, 256 k-points, spin-polarised, light settings) on 4 vCPUs (AMD EPYC), summing to 1.9 min.", "r²SCAN relaxation (4 atoms, 512 k-points, 6 steps): 14 s on 4 vCPUs (AMD EPYC).", "r²SCAN relaxation (4 atoms, 3,150 k-points, 7 steps): 16 s on 16 vCPUs (AMD EPYC).", "r²SCAN single point with band energies (4 atoms, 648 k-points, bands at 269 k-points): 9 s on 4 vCPUs (AMD EPYC).", "Together these used 14 vCPU-minutes."]}}